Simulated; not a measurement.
{"formula": "FeAu3O6", "space_group": "C2/m", "property": "infrared spectrum", "method": {"name": "r²SCAN+U (U = 2.5 eV on Fe), from the harmonic vibrations at Γ and the Born charges, with those charges from Berry phases, and with the electronic permittivity in HSE06", "program": "dft", "known_error": "In our tests of r²SCAN on 200 measured infrared and Raman lines of 41 crystals, half of the frequencies were within 1.6% and nine in ten within 7%, soft ones worst, but no intensity was compared with a measurement; none of those tests was on a magnet."}, "notes": ["In our tests HSE06's electronic permittivity was 5% below the measured one in MnO, and 7 to 25% below PBEsol+U's in four oxides.", "By symmetry, the optical modes are 5Ag + 4Bg, seen in Raman spectra alone; and 8Au + 10Bu, seen in infrared spectra alone.", "Only a few kinds of bond are examined in naming a mode's motion, so it may also stretch others.", "The lines are at their harmonic, transverse frequencies. Stability away from Γ wasn't calculated. Intensities are areas, averaged over directions and for a mole of the formula as it's written. A relative one has the largest as 100, and is null where symmetry forbids the line. Brackets give the direction of the field that is absorbed. Only the main shares of the kinetic energy are given.", "The values leave out spin–orbit coupling.", "The remaining notes are on the crystal's structure and ground state.", "In our tests on oxides, the gap in r²SCAN with a U missed measured ones by 0.5 eV on average, and was about as often too wide as too narrow.", "r²SCAN+U can choose the wrong magnetic order, or give one to a crystal that really has none."], "values": {"infrared_active_lines": 18, "strongest_line_cm-1": 666, "its_intensity_km_per_mol": 2145, "total_intensity_km_per_mol": 5688, "highest_polar_longitudinal_frequency_cm-1": 746, "lines": [{"frequency_cm-1": 103, "symmetry": "Bu (⊥ b)", "relative_intensity": 0, "raman_active": false, "kinetic_energy": "Au 93%"}, {"frequency_cm-1": 113, "symmetry": "Au (∥ b)", "relative_intensity": 1, "raman_active": false, "kinetic_energy": "Au 95%"}, {"frequency_cm-1": 134, "symmetry": "Ag", "relative_intensity": null, "raman_active": true, "kinetic_energy": "O 100%"}, {"frequency_cm-1": 135, "symmetry": "Au (∥ b)", "relative_intensity": 0, "raman_active": false, "kinetic_energy": "Au 91%"}, {"frequency_cm-1": 142, "symmetry": "Bu (⊥ b)", "relative_intensity": 4, "raman_active": false, "kinetic_energy": "Au 69%, Fe 27%"}, {"frequency_cm-1": 152, "symmetry": "Bg", "relative_intensity": null, "raman_active": true, "kinetic_energy": "O 100%"}, {"frequency_cm-1": 159, "symmetry": "Au (∥ b)", "relative_intensity": 3, "raman_active": false, "kinetic_energy": "Au 80%, Fe 15%"}, {"frequency_cm-1": 171, "symmetry": "Bu (⊥ b)", "relative_intensity": 8, "raman_active": false, "kinetic_energy": "Fe 56%, Au 44%"}, {"frequency_cm-1": 229, "symmetry": "Bu (⊥ b)", "relative_intensity": 1, "raman_active": false, "kinetic_energy": "O 42%, Au 38%, Fe 19%"}, {"frequency_cm-1": 234, "symmetry": "Bu (⊥ b)", "relative_intensity": 15, "raman_active": false, "kinetic_energy": "Fe 38%, Au 35%, O 27%"}, {"frequency_cm-1": 263, "symmetry": "Au (∥ b)", "relative_intensity": 0, "raman_active": false, "kinetic_energy": "O 75%, Fe 18%"}, {"frequency_cm-1": 264, "symmetry": "Bu (⊥ b)", "relative_intensity": 3, "raman_active": false, "kinetic_energy": "O 39%, Fe 35%, Au 26%"}, {"frequency_cm-1": 268, "symmetry": "Ag", "relative_intensity": null, "raman_active": true, "kinetic_energy": "O 100%"}, {"frequency_cm-1": 318, "symmetry": "Bu (⊥ b)", "relative_intensity": 3, "raman_active": false, "kinetic_energy": "O 80%, Au 17%"}, {"frequency_cm-1": 325, "symmetry": "Au (∥ b)", "relative_intensity": 10, "raman_active": false, "kinetic_energy": "Fe 53%, Au 24%, O 23%"}, {"frequency_cm-1": 501, "symmetry": "Bg", "relative_intensity": null, "raman_active": true, "kinetic_energy": "O 100%", "motion": "stretches Fe–O and Au–O"}, {"frequency_cm-1": 522, "symmetry": "Ag", "relative_intensity": null, "raman_active": true, "kinetic_energy": "O 100%", "motion": "stretches Fe–O and Au–O"}, {"frequency_cm-1": 578, "symmetry": "Bu (⊥ b)", "relative_intensity": 2, "raman_active": false, "kinetic_energy": "O 97%", "motion": "stretches Fe–O and Au–O"}, {"frequency_cm-1": 591, "symmetry": "Ag", "relative_intensity": null, "raman_active": true, "kinetic_energy": "O 100%", "motion": "stretches Au–O and Fe–O"}, {"frequency_cm-1": 602, "symmetry": "Au (∥ b)", "relative_intensity": 65, "raman_active": false, "kinetic_energy": "O 87%", "motion": "stretches Au–O and Fe–O"}, {"frequency_cm-1": 617, "symmetry": "Bg", "relative_intensity": null, "raman_active": true, "kinetic_energy": "O 100%", "motion": "stretches Au–O"}, {"frequency_cm-1": 629, "symmetry": "Bu (⊥ b)", "relative_intensity": 29, "raman_active": false, "kinetic_energy": "O 92%", "motion": "stretches Au–O and Fe–O"}, {"frequency_cm-1": 634, "symmetry": "Au (∥ b)", "relative_intensity": 18, "raman_active": false, "kinetic_energy": "O 93%", "motion": "stretches Au–O"}, {"frequency_cm-1": 657, "symmetry": "Bg", "relative_intensity": null, "raman_active": true, "kinetic_energy": "O 100%", "motion": "stretches Au–O"}, {"frequency_cm-1": 666, "symmetry": "Bu (⊥ b)", "relative_intensity": 100, "raman_active": false, "kinetic_energy": "O 91%", "motion": "stretches Au–O"}, {"frequency_cm-1": 722, "symmetry": "Au (∥ b)", "relative_intensity": 1, "raman_active": false, "kinetic_energy": "O 95%", "motion": "stretches Au–O"}, {"frequency_cm-1": 728, "symmetry": "Ag", "relative_intensity": null, "raman_active": true, "kinetic_energy": "O 100%", "motion": "stretches Au–O"}]}, "structure": {"cell": {"a": 9.36, "b": 6.309, "c": 4.382, "beta": 90.78}, "sites": [["Fe", "2a", 0, 0, 0], ["Au", "2b", 0, 0.5, 0], ["Au", "4f", 0.25, 0.25, 0.5], ["O", "4i", 0.1721, 0, 0.7172], ["O", "8j", 0.0837, 0.2486, 0.217]], "relaxed_in": "r²SCAN+U (U = 2.5 eV on Fe)", "starting_structure": "a guess, made by putting other elements into another crystal's structure, and relaxing or resizing it with learned potentials"}, "ground_state": {"method": "r²SCAN+U", "program": "dft", "energy_above_hull_meV_per_atom": 0, "magnetic_order": "antiferromagnetic"}, "notes_on_the_results": {"notes": ["The Born charges, as means over directions and each element's atoms, are 4.54 for Fe, 2.01 for Au and −1.76 for O. A line's dipole needn't follow from the mean Born charges, since their principal values run from 3.53 to 5.25 for Fe, from −0.15 to 3.65 for Au and from −2.91 to −0.54 for O."]}, "run_times": {"this_property": ["r²SCAN+U finite-difference Γ-point phonons with their ground state (20 atoms, 96 k-points, spin-polarised): 9.9 min on 16 vCPUs (AMD EPYC).", "r²SCAN+U single point with Berry-phase polarisation, 18 runs (20 atoms, 245 k-points, spin-polarised): 29 to 78 s each on 16 vCPUs (AMD EPYC), summing to 19 min.", "HSE06 single point (20 atoms, 32 k-points, spin-polarised): 38 s on 16 vCPUs (AMD EPYC).", "HSE06 DFPT permittivity and Born charges with their ground state (20 atoms, 32 k-points, further k-points of its own for the field's response, spin-polarised): 7.8 min on 32 vCPUs (AMD EPYC).", "Together these used 12 vCPU-hours."]}}